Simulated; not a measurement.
{"formula": "Sr6CdSn(BO3)6", "space_group": "R-3", "property": "band gap under pressure", "method": {"name": "r²SCAN, from cells of slightly less and more volume with the shape and atoms relaxed, at 0 K", "program": "dft", "known_error": "In our tests of r²SCAN on nine mostly stiff crystals without moments, the gap's dE/d ln V was on average 1.0 eV from the measured one and its dE/dP 7 meV per GPa, though a soft crystal's error per GPa can be many times that."}, "notes": ["The slopes leave out spin–orbit coupling, which can change them.", "The remaining notes are on the crystal's structure and ground state.", "The gap in r²SCAN is typically 20 to 30% too narrow, by our tests."], "structure": {"cell": {"a": 12.254, "c": 9.199}, "sites": [["Sr", "18f", 0.0324, 0.4661, 0.3078], ["Cd", "3a", 0, 0, 0], ["Sn", "3b", 0, 0, 0.5], ["B", "18f", 0.0573, 0.1916, 0.2392], ["O", "18f", 0.0105, 0.264, 0.1868], ["O", "18f", 0.0285, 0.8677, 0.1591], ["O", "18f", 0.0371, 0.1591, 0.3874]], "relaxed_in": "r²SCAN", "starting_structure": "a calculated one from the Materials Cloud three-dimensional crystals database, as copied in the data set Massive Atomic Diversity"}, "values": {"gap_slope_with_pressure_meV_per_GPa": 69.3, "gap_slope_with_log_volume_eV": -5.71, "least_direct_gap_slope_with_log_volume_eV": -6.56, "hydrostatic_bulk_modulus_GPa": 82.5}, "ground_state": {"method": "r²SCAN", "program": "dft", "energy_above_hull_meV_per_atom": 0, "band_gap_eV": 4.45, "band_gap_with_spin_orbit_eV": 4.45, "magnetic_order": "none"}, "notes_on_the_results": {"notes": ["With 2% less and more volume (steps of 0.02 in ln V), and the shape and atoms relaxed, the pressure changes by +1.74 and −1.56 GPa, which is a bulk modulus of 82.5 GPa. Each 1% of volume changes a by 0.44% and c by 0.12%.", "The r²SCAN gap changes by +112 meV when squeezed and by −117 meV when stretched, so dE/d ln V is −5.71 eV and dE/dP is 69.3 meV per GPa.", "The least direct gap changes by +130 meV when squeezed and by −132 meV when stretched, so its dE/d ln V is −6.56 eV and its dE/dP is 79.6 meV per GPa."]}, "run_times": {"this_property": ["r²SCAN relaxation in a fixed cell, 5 runs (32 atoms, 100 k-points): from 10 s (1 step) to 26 s (6 steps) on 16 vCPUs (AMD EPYC), summing to 94 s.", "r²SCAN single point with band energies, 3 runs (32 atoms, 3×3×3 k-mesh): from 7 s (bands at 14 k-points) to 11 s (bands at 28 k-points) on 16 vCPUs (AMD EPYC), summing to 29 s.", "Together these used 33 vCPU-minutes."]}}